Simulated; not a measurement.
{"formula": "CuMg14FeO16", "space_group": "Pmmm", "property": "Bader charges", "method": {"name": "r²SCAN+U (U = 2.5 eV on Fe), with Bader's analysis of the density", "program": "our DFT code", "known_error": "In our tests on over 100 crystals, our DFT code's and VASP's mean charges of an element differed by 0.01 e in the median, and by about 0.3 e at most, in perchlorates, where our DFT code's match a calculation with all the electrons."}, "notes": ["Sites are numbered by element in the order of the structure's list, and are given only where an element's atoms differ by 0.05 e or more.", "A Bader charge is not an oxidation state: in a salt it's usually smaller, and in an alloy it also counts how the atoms share the space.", "Our own script averages the atoms' charges, and gives any maximum of the density on a bond between two like atoms of a non-metal or metalloid to those atoms.", "Electrons between the atoms, as in an electride, count as an atom's unless the density has a maximum there.", "The remaining notes are on the crystal's structure and ground state.", "r²SCAN binds monovalent Cu in oxides too weakly against divalent Cu and the metal, by about 0.1 eV for each Cu atom in our test against measurement. So it makes Cu₂O unstable against CuO and Cu, though the real one is stable.", "r²SCAN+U can choose the wrong magnetic order, or give one to a crystal that really has none."], "caution": "The crystal's structure or ground state is in some doubt; see the notes after the results.", "structure": {"cell": {"a": 4.201, "b": 8.446, "c": 8.447}, "sites": [["Cu", "1a", 0, 0, 0], ["Mg", "1e", 0, 0.5, 0], ["Mg", "1g", 0, 0.5, 0.5], ["Mg", "2o", 0.5, 0.2488, 0], ["Mg", "2p", 0.5, 0.2511, 0.5], ["Mg", "2s", 0.5, 0, 0.2473], ["Mg", "2t", 0.5, 0.5, 0.2494], ["Mg", "4u", 0, 0.2503, 0.2485], ["Fe", "1c", 0, 0, 0.5], ["O", "1b", 0.5, 0, 0], ["O", "1d", 0.5, 0, 0.5], ["O", "1f", 0.5, 0.5, 0], ["O", "1h", 0.5, 0.5, 0.5], ["O", "2m", 0, 0.2543, 0], ["O", "2n", 0, 0.2553, 0.5], ["O", "2q", 0, 0, 0.2611], ["O", "2r", 0, 0.5, 0.2498], ["O", "4v", 0.5, 0.2487, 0.2499]], "relaxed_in": "r²SCAN+U (U = 2.5 eV on Fe)", "starting_structure": "a calculated one from the Materials Project"}, "values": {"mean_charges_e": {"Cu": 0.98, "Mg": 1.74, "Fe": 1.56, "O": -1.69}, "charges_of_unlike_sites_e": {"O1": -1.55, "O2": -1.6, "O3": -1.74, "O4": -1.74, "O5": -1.66, "O6": -1.68, "O7": -1.59, "O8": -1.74, "O9": -1.74}, "mean_basin_volumes_Å3": {"Cu": 9.3, "Mg": 4.5, "Fe": 8.3, "O": 13.7}}, "ground_state": {"method": "r²SCAN+U", "program": "our DFT code", "energy_above_hull_meV_per_atom": 35, "magnetic_order": "ferrimagnetic", "kind_of_order_is_decided_in_this_method": false}, "notes_on_the_results": {"notes": ["The remaining notes are on the crystal's structure and ground state.", "The magnetic order is undecided, since the lowest states are too close to rank with confidence.", "The ground state's Fermi level lies about 0.8 eV below a gap of about 1.4 eV, with 1 hole between them for every 32 atoms.", "The crystal comes out as a metal with its U, which suits insulators: a U favours moments, and an order of charges or orbitals that would open a gap can be missed."]}, "run_times": {"this_property": ["Our DFT code, r²SCAN+U single point with Bader charges (32 atoms, 720 k-points, spin-polarised): 3.0 min on 16 vCPUs (AMD EPYC)."]}}